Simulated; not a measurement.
{"formula": "BaMgIn", "space_group": "Pnma", "property": "optical response and colour of a metal", "method": {"name": "r²SCAN", "program": "dft", "known_error": "In our tests on 21 metals, its reflectance near 633 nm missed the measured one by 4 percentage points in the median, but by 19 to 28 in copper, TiN and AuAl₂, and in an earlier test by 38 in VN."}, "notes": ["The spectrum is that of independent particles, without local fields or spin–orbit coupling. The free electrons' damping isn't calculated, but taken as 0.1 eV. The transitions between bands are smeared by 0.1 eV, and their lifetimes, which would smooth peaks and dips, are left out.", "A reflectance is a flat surface's at normal incidence, and the colour is that of its mirror reflection in daylight. They and ε are means over polarisations. The film is free-standing and has that mean ε, and the sunlight is AM1.5G. The sphere is far smaller than the wavelength, and a value for a range is a mean over photon energy. The dip is the lowest clear local minimum from 390 to 750 nm, and its place is only rough.", "The lowest plasmon is taken as the first energy at which ε₁ rises through zero with an ε₂ under 2, or under 5 if that zero is sharp. The strongest peak of energy loss can lie far higher. Over 8 eV ε₁ often grazes zero, so the plasmon can be many eV wide, and another zero could have counted. Its energy hasn't been tested against measurement."], "caution": "The crystal's structure or ground state is in some doubt; see the notes after the results.", "values": {"unscreened_plasma_energy_of_free_electrons_eV": 2.62, "least_unscreened_plasma_energy_over_polarisations_eV": 2.42, "polarisation_of_plasmon_and_onset": "along b", "lowest_plasmon_eV": 9.92, "interband_onset_eV": null, "reflectance_percent": {"450 nm": 53, "550 nm": 49, "633 nm": 54, "650 nm": 55}, "permittivity_at_633_nm": {"ε1": -3.5, "ε2": 15}, "dip_in_reflectance": {"wavelength_nm": 560, "reflectance_percent": 48}, "interband_ε2": {"0.5 eV": 37, "0.75 eV": 28, "1 eV": 17, "1.25 eV": 22, "1.5 eV": 23, "2 eV": 14, "3 eV": 11, "5 eV": 3.3}, "plasmonic_quality_−ε1/ε2_at_633_nm": 0.23, "colour_CIELAB": {"L*": 76, "a*": 3, "b*": -3, "C*": 4}, "sunlight_absorbed_by_an_opaque_piece_percent": 46, "daylight_through_a_10_nm_film_percent": 31, "width_of_hyperbolic_range_eV": 0.0, "absorption_of_a_small_sphere_in_water_um2_per_um3": {"400 to 700 nm": 19, "700 to 1350 nm": 6.3}, "mean_interband_ε2_from_800_to_2500_nm": 24}, "structure": {"cell": {"a": 8.736, "b": 5.265, "c": 8.732}, "sites": [["Ba", "4c", 0.0009, 0.25, 0.1912], ["Mg", "4c", 0.1618, 0.25, 0.5778], ["In", "4c", 0.3049, 0.25, 0.9012]], "relaxed_in": "r²SCAN", "starting_structure": "a calculated one from the Open Quantum Materials Database"}, "ground_state": {"method": "r²SCAN", "program": "dft", "energy_above_hull_meV_per_atom": 25, "magnetic_order": "none"}, "notes_on_the_results": {"notes": ["The free electrons' plasma energy is 2.62 eV (2.4 along a, 2.9 along b and 2.5 along c). The plasmon is given for light polarised along b, where the crystal conducts best. That polarisation's ε₁ first rises through zero at 1.24 eV, but with an ε₂ of 14 that is too damped to count as a plasmon. The lowest zero that is sharp, or has little loss, is the plasmon at 9.92 eV.", "Up to 8 eV, the mean ε₂ of the transitions between bands has a local peak of 23 at 1.5 eV. For light polarised along b, the ε₂ of the transitions between bands is already over 1 at 0.3 eV, the lowest energy that is looked at, so no onset is given. A clear window, in which it stays under 1 just above the plasmon, is looked for only where the plasmon lies under 5 eV.", "At 633 nm, by axis, ε is −3.7 + 13i along a, 0.02 + 13i along b and −6.9 + 19i along c. Depending on the polarisation, it reflects 53% along a, 47% along b and 61% along c, a contrast of 14 points.", "The absorption of a small sphere of it in water has no strong, clear peak between 0.5 and 5 eV, but rises to 144 μm² per μm³ by 5 eV. The sphere's plasmon needs ε₁ near −3.5 and a small ε₂.", "From 1.96 eV to 2.76 eV, ε₁ is negative for one polarisation and positive for another, and that is the widest of several such stretches. But to count as hyperbolic it has to be larger in size than ε₂ in both, and no such range is 0.05 eV wide. Within that stretch it comes nearest at 2.24 eV, where ε is −0.59 + 13i along a, 2.1 + 13i along b and −3.3 + 16i along c.", "The remaining notes are on the crystal's structure and ground state.", "The crystal lies 25 meV per atom above another structure of this formula, one from Alexandria in space group P4/nmm."]}, "run_times": {"this_property": ["r²SCAN single point with independent-particle optics (12 atoms, 160 k-points, 80-point k-mesh for the optics, 195 bands, k·p interpolation between the k-points): 2.3 min on 4 vCPUs (AMD EPYC)."]}}